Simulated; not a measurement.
{"formula": "ScMnFeSi2", "space_group": "I-4m2", "property": "magnetic ground state among collinear orders", "method": {"name": "r²SCAN", "program": "dft", "known_error": "On metals of V to Ni other than oxides and halides in our tests, it told rightly whether a magnet has a net moment or is an antiferromagnet in 82 of 96, made strong magnets' net moments 14% too large on average, and gave moments to 13 of 22 that have no magnetic order. Its competing phases and elements may have used any of our builds. Put on one zero, their energies agreed within 0.13 meV per atom in nine of ten, but about one magnetic run in fifty ended in another state."}, "notes": ["The moments are spins alone, and a site's is that within a sphere whose radius is about 0.4 of its atom's shortest bond.", "The polarisation is averaged over about 0.1 eV.", "Moments that are too large can reverse the polarisation's sign, as they do in iron.", "r²SCAN puts the magnetic metals Cr, Fe and Co too low in energy beside many of their compounds, so one that has been made can seem unstable, most of all where that element is among its competing phases.", "In our tests r²SCAN made most magnetic metals' net moments too large, a few by over half. A weak moment can be several times too large, and even a large one may not be real."], "caution": "Some of these results are doubtful; see the notes after them.", "values": {"magnetic_order": "ferromagnetic", "kind_of_order_is_decided_in_this_method": true, "net_moment_μB_per_formula_unit": 4.19, "magnetisation_T": 0.68, "site_moments_μB": {"Sc": -0.06, "Mn": 2.52, "Fe": 1.9, "Si": -0.07}, "spin_polarisation_at_fermi_level_percent": 12, "list_of_orders": [{"order": "parallel spins", "energy_meV_per_magnetic_atom": 0}, {"order": "spins opposed in none of the Fe–Mn pairs at 2.62 Å, none of the Mn–Mn pairs at 3.71 Å and half of the Fe–Mn pairs at 5.21 Å", "energy_meV_per_magnetic_atom": 8.0}, {"order": "spins opposed in none of the Fe–Mn pairs at 2.62 Å, none of the Mn–Mn pairs at 3.71 Å and all of the Fe–Mn pairs at 5.21 Å", "energy_meV_per_magnetic_atom": 17.5}, {"order": "spins opposed in all of the Fe–Mn pairs at 2.62 Å, none of the Mn–Mn pairs at 3.71 Å and none of the Fe–Mn pairs at 5.21 Å", "energy_meV_per_magnetic_atom": 237}]}, "structure": {"cell": {"a": 3.71, "c": 10.416}, "sites": [["Sc", "2a", 0, 0, 0], ["Mn", "2c", 0, 0.5, 0.25], ["Fe", "2d", 0, 0.5, 0.75], ["Si", "4e", 0, 0, 0.3889]], "relaxed_in": "r²SCAN", "starting_structure": "a calculated one from the Alexandria database"}, "ground_state": {"method": "r²SCAN", "program": "dft", "energy_above_hull_meV_per_atom": 3}, "notes_on_the_results": {"notes": ["By their coarse meshes of k-points, the list's energies can be several meV off.", "This is the lowest state found from 16 collinear starts. The list's distances and energies, per Mn or Fe atom, are from rougher runs with fewer k-points, on the structure relaxed from parallel spins. With the two compared states relaxed and with the full k-points, the best other state of short period (spins opposed in none of the Fe–Mn pairs at 2.62 Å, none of Mn–Mn at 3.71 Å and all of Fe–Mn at 5.21 Å) lies 15.8 meV per Mn or Fe atom higher. An order that turns over less often, as with two layers up and two down, or unevenly, as with one spin in four, lies closer to parallel spins, at +7.3 meV per Mn or Fe atom with the full k-points, but isn't counted as the best other state. The list leaves out further states, from +105 up."]}}